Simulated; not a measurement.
{"formula": "Cr3B4", "space_group": "Immm", "property": "phonon-limited electrical resistivity", "method": {"name": "An attempt at harmonic phonons and their coupling to the electrons by linear response in r²SCAN, without spin–orbit coupling, and then at the Boltzmann equation, whose result our own script scales to the converged plasma energy", "program": "dft", "known_error": "In our tests it gave 0.35 to 1.6 times the measured resistivities of 37 compounds, and typically 0.85 times."}, "notes": ["Spin fluctuations are left out, and if they are strong here they would add to the resistivity.", "The remaining notes are on the crystal's structure and ground state.", "r²SCAN puts the magnetic metals Cr, Fe and Co too low in energy beside many of their compounds, so one that has been made can seem unstable, most of all where that element is among its competing phases.", "r²SCAN can give a metal moments that are too large, or that the real one lacks, and can choose the wrong order."], "caution": "Some of these results are doubtful; see the notes after them.", "values": {"resistivity_300K_microohm_cm": null}, "structure": {"cell": {"a": 2.913, "b": 3.066, "c": 12.849}, "sites": [["Cr", "2a", 0, 0, 0], ["Cr", "4j", 0.5, 0, 0.1853], ["B", "4i", 0, 0, 0.4337], ["B", "4j", 0.5, 0, 0.3592]], "relaxed_in": "r²SCAN", "starting_structure": "a measured one from the Crystallography Open Database"}, "ground_state": {"method": "r²SCAN", "program": "dft", "energy_above_hull_meV_per_atom": 11, "magnetic_order": "antiferromagnetic"}, "notes_on_the_results": {"notes": ["No value is given. The ground state has moments, which a run in PBEsol didn't keep, and this calculation is of the crystal without them.", "The run's numbers follow all the same. They may be far off.", "The DFT code relaxed the crystal again in r²SCAN, where its volume is 4.3% smaller and its cell's proportions change by 7%. Linear response gave its harmonic phonons and their coupling to the electrons, on a mesh that stands for a supercell 12 Å wide. The electrons' smearing of 0.4 eV, with which the phonons were calculated, can hide a weak charge-density wave. For the sums over the Fermi surface, the phonons and their coupling were interpolated onto a much denser mesh.", "By the Boltzmann equation, phonons give a perfect crystal 24.3 μΩ cm at 300 K, as the inverse of its mean conductivity. It is 20.9 along a, 23.9 along b and 29.4 along c.", "Carriers, in r²SCAN: a plasma energy of 4.37 eV, 0.56 states per eV per atom at the Fermi level, and a root mean square speed of 0.32 × 10⁶ m/s. The plasma energy is a root mean square over directions. It is 4.93 along a, 4.36 along b and 3.75 along c.", "Scattering: λ = 0.45, and λ_tr = 0.48 with each collision counted by how much it turns the current. Half of λ_tr comes from phonons under 32.7 meV. The lifetime, by Drude's formula, is 10.5 fs.", "In μΩ cm, the resistivity is 1207 λ_tr over the square of the plasma energy in eV, times 0.83 for how fully 300 K excites the phonons, and times 0.97 for the rest: the current favours the states that scatter least, and the bands change within kT of the Fermi level. With only the temperature and the phonons' excitation changed, as in Ziman's formula, it rises by 0.443% per K at 300 K, and falls to 1.5 μΩ cm at 77 K, where that formula errs high. Half of the resistivity at 77 K comes from phonons under 26.0 meV.", "The mean free path, weighted by the current, is 4.16 nm. A square wire 8 nm wide along a, the best of three directions at right angles, would have 29.2 μΩ cm, if its walls scatter every electron diffusely. Wires in other directions may differ: in our two tests on cubic metals, they gave up to 7% more in NiAl, and about twice as much in ReO₃.", "By Drude's formula, the resistivity is scaled from the plasma energy on the Fermi surface's mesh to the converged one. The mean free path isn't scaled, and its change with the mesh isn't given. With an eighth of the points on the mesh for the Fermi surface, the resistivity comes out 4% lower, and changes by up to 5% along single directions, and the wire's differs by 3%. That is usually mostly the coarser mesh's own error, and no error bar. The full mesh's density of states is within 3% of the converged one. The phonons' own mesh wasn't refined. The phonons were calculated directly at none of the wavevectors that would double the primitive cell, so an instability there could be missed.", "The remaining notes are on the crystal's structure and ground state.", "In its magnetic order, a distortion strains the crystal by up to 0.5%, which is averaged out in the structure that is given."]}, "run_times": {"this_property": ["r²SCAN single point, 2 runs (7 atoms): 7 s (160 k-points) and 15 s (1,600 k-points) on 4 vCPUs (AMD EPYC).", "r²SCAN relaxation (7 atoms, 675 k-points, 8 steps): 24 s on 4 vCPUs (AMD EPYC).", "r²SCAN DFPT electron–phonon coupling with its ground state, Boltzmann resistivity and Eliashberg equations (7 atoms, 675 k-points, 25-point q-mesh, 12,800-point fine k- and q-mesh): 2.0 h on 60 vCPUs (Intel Xeon).", "Together these used 119 vCPU-hours."]}}